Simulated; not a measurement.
{"formula": "MgAu2Al", "space_group": "P4/mmm", "property": "Mössbauer parameters", "of": {"nucleus": "197Au"}, "method": {"name": "r²SCAN", "program": "dft", "known_error": "Those of linear gold(I) were 11 to 38% too small, and those of square-planar gold(III) up to 1.9 mm/s off, most of all where the measured one is near zero."}, "notes": ["Spin–orbit coupling is left out, which can move the gradients at and beside Au. In our tests it moved some heavy elements' by next to nothing, and Bi's in Bi₂Se₃ by over half.", "The line was fitted to shifts from −1.47 to +2.45 mm/s, so one outside that range may be further off."], "caution": "The crystal's structure or ground state is in some doubt; see the notes after the results.", "values": {"sites": {"Au": {"isomer_shift_mm_per_s": null, "quadrupole_splitting_mm_per_s": -0.48, "Vzz_1e21_V_per_m2": -4.52, "asymmetry": 0.08, "Vzz_axis": "at right angles to c"}}}, "structure": {"cell": {"a": 4.501, "c": 3.283}, "sites": [["Mg", "1a", 0, 0, 0], ["Au", "2e", 0, 0.5, 0.5], ["Al", "1c", 0.5, 0.5, 0]], "relaxed_in": "r²SCAN", "starting_structure": "a calculated one from the Alexandria database"}, "ground_state": {"method": "r²SCAN", "program": "dft", "energy_above_hull_meV_per_atom": 57, "magnetic_order": "none"}, "notes_on_the_results": {"notes": ["The parameters are for atoms at rest. Velocities are for the γ ray of 77.3 keV. The splitting has the sign of eQVzz, for the ground level's tabulated quadrupole moment Q of +547 mb (Stone, IAEA, INDC(NDS)-0833, 2021).", "At Au the isomer shift comes out as +3.75 mm/s.", "By Löwdin's projections in the DFT code, Au's d orbitals hold 9.71 electrons, and dxy + dx²−y² − (dxz + dyz)/2 − dz² is +0.06, with z along the axis of Vzz. These counts move charge from anions to cations, so they compare only between sites with like neighbours, and to about 0.03 electron. A positive imbalance makes Vzz more positive, but uneven p orbitals, which aren't counted, often outweigh it.", "The isomer shift is against a source in Pt, from the density at the nucleus by a straight line that is fitted to the measured shifts of 12 sites. It misses those by nearly a fifth of their range, so the shift isn't given as a value.", "The remaining notes are on the crystal's structure and ground state.", "The crystal lies 57 meV per atom above another structure of this formula, one built by analogy with a form of MgAu₂Ga, in space group P6_3/mmc."]}, "run_times": {"this_property": ["r²SCAN single point with electric field gradients (4 atoms, 14,904 k-points): 65 s on 4 vCPUs (Intel Xeon).", "r²SCAN single point with electric field gradients on a coarser k-mesh as a check (4 atoms, 5,746 k-points): 42 s on 4 vCPUs (Intel Xeon).", "r²SCAN single point (4 atoms, 3,146 k-points): 19 s on 4 vCPUs (AMD EPYC).", "Together these used 8.4 vCPU-minutes."]}}